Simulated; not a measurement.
{"property": "binding energies and charge levels of a defect pair", "host": "zircon, ZrSiO₄", "formula": "ZrSiO4", "space_group": "I4_1/amd", "defect": "Y on a site of Zr next to a vacancy of O", "symbol": "Y_Zr–v_O", "method": "The defects' values and the gaps are calculated by DFT, and not measured. The main ones are the hybrid HSE06's, with PBE0's and r²SCAN's beside them where those were obtained. The program is the DFT code, a plane-wave PAW code, at 420 eV, with one mean-value k-point in each supercell. In every functional the cell is held at r²SCAN's lattice, and the host's sites and the distances between them are r²SCAN's. At each charge r²SCAN relaxed many starts in the small cell (sites, bonds made or broken, spins and random moves), and the best of those in the main cell. HSE06 then relaxed the best few at the charges that might be stable, with further starts where a carrier might settle on one atom. PBE0, whose gap is wider, relaxed HSE06's lowest states again. Charged cells have Kumagai and Oba's correction (Phys. Rev. B 89, 195205), by our own code, with the static permittivity. Band edges are the perfect crystal's in the same functional, a hybrid's from a coarse mesh plus r²SCAN's change to a fine one, and they aren't shifted to the measured gap. As a check of the size, r²SCAN's lowest structures were relaxed again in the large cell. There is no spin–orbit coupling, dispersion term or vibrational energy. Each run's spin is collinear and fixed. Open shells with no net spin were tried only on dangling bonds in a covalent crystal, or where some moments had turned over by themselves. Holes on separate anions were mostly tried only with parallel spins, so their net spin is undecided.", "known_error": "Against 60 measured levels of pairs, most of them in Si and none a deep one in an oxide, this method's HSE06 missed by 0.09 eV on average and by at most 0.42, so close levels or spins may be in the wrong order, and 14 of the 60 came out metastable or at or beyond a band's edge. Against 18 measured binding energies HSE06 missed by 0.21 eV on average and by at most 0.74, nearly always binding too strongly. Other functionals' values weren't checked against measurements. Levels in wide-gap oxides and nitrides are probably less sure, since they move with the share of exact exchange. The large cell moved about 95% of r²SCAN's levels and bindings by 0.09 eV or less, though it tends to move a layered host's further. Searching 61 defects again, with three times the random moves, found a lower state in HSE06 for 5 of them, by 0.2 to 0.5 eV, and at 7 of 183 stable charges.", "definitions": "The two parts are nearest neighbours of their kinds of site, and an interstitial lies beside its partner or on an atom beside it. A binding energy is the separate parts' energy less the pair's, so it's positive where they attract. At a fixed charge the parts share it in the cheapest way that their counted states allow, which may leave a hole (h⁺) or an electron (e⁻) to the crystal. At a given Fermi level each has its own stable charge, and electrons come and go at that level. A neutral defect is the lowest of its neutral state and its charged ones with their carriers given to the crystal, at the band's edge or self-trapped. Each charge has the lowest sites, shape and spin that were found for it, so a level may join states on unlike sites. Levels are thermodynamic. Stable charges, structures and unlabelled values are HSE06's. A level at or just beyond an edge is of a localised state, and may lie inside the real gap, above all where HSE06's is too narrow. Another functional's values are for the same charges, from its own valence band, and may lie outside its own gap. They're left out where no such state was obtained in it, or its lowest isn't counted. A state isn't counted if a carrier has over 30% of its weight spread on the far half of the atoms, so shallow, hydrogen-like levels are missing, and such a donor or acceptor shows as charged across the gap. Nor is one in which the host breaks down at an extreme charge, by joining its anions with more holes than the parts bring or by further atoms leaving their sites, though most that have a milder charge's shape do count, as do most pairs with v_O at +2. Such states weren't searched in full. A state's energy is its cell's less the perfect cell's, with its electrons exchanged at the valence band's top and no reservoir for its atoms. Its nearest atoms are in Å from its middle. An atom's moment is the spin in its share of the cell, which can be a neighbour's dangling bond's. A small v is a vacancy.", "notes_with_values_in_HSE06_unless_they_name_another_method": ["Some of these results are doubtful; see the notes after them."], "band_gap_eV": {"HSE06": 6.45, "PBE0": 7.23, "r2SCAN": 5.24}, "binding_energies": {"at_fixed_charge": [{"reaction": "Y_Zr(-1) + v_O(+2) → Y_Zr–v_O(+1)", "binding_eV": {"HSE06": 0.86, "PBE0": 0.86, "r2SCAN": 0.89, "r2SCAN_in_the_large_cell": 0.84}}, {"reaction": "Y_Zr(-1) + v_O(0) → Y_Zr–v_O(-1)", "binding_eV": {"HSE06": 0.26, "PBE0": 0.26, "r2SCAN": 0.27, "r2SCAN_in_the_large_cell": 0.26}}], "by_fermi_level_in_HSE06": [{"fermi_level": "the valence band's top", "reaction": "Y_Zr(+1) + v_O(+2) + 2 e⁻ → Y_Zr–v_O(+1)", "binding_eV": {"HSE06": 0.54}}, {"fermi_level": "mid-gap", "reaction": "Y_Zr(-1) + v_O(+2) → Y_Zr–v_O(+1)", "binding_eV": {"HSE06": 0.86}}, {"fermi_level": "the host's own trapped electron's", "reaction": "Y_Zr(-1) + v_O(-2) → Y_Zr–v_O(-1) + 2 e⁻", "binding_eV": {"HSE06": -0.63}}], "between_neutral_defects_in_HSE06": {"binding_eV": {"HSE06": 3.36}, "with_their_carriers_in_the_crystal": []}}, "stable_charges_in_HSE06": [1, -1], "charge_transition_levels": [{"transition": "(+1/-1)", "above_valence_band_eV": {"HSE06": 3.67, "PBE0": 4.06, "r2SCAN": 2.76, "r2SCAN_in_the_large_cell": 2.75}, "below_conduction_band_in_HSE06_eV": 2.78}], "levels_of_metastable_charges_between": [{"transition": "(+1/0)", "above_valence_band_eV": {"HSE06": 3.95, "r2SCAN": 2.93}, "below_conduction_band_in_HSE06_eV": 2.5}, {"transition": "(0/-1)", "above_valence_band_eV": {"HSE06": 3.39, "r2SCAN": 2.6}, "below_conduction_band_in_HSE06_eV": 3.07}], "parts_alone": {"Y_Zr": {"stable_charges_in_HSE06": [1, 0, -1], "charge_transition_levels": [{"transition": "(+1/0)", "above_valence_band_eV": {"HSE06": 0.04, "PBE0": 0.41}, "below_conduction_band_in_HSE06_eV": 6.41}, {"transition": "(0/-1)", "above_valence_band_eV": {"HSE06": 0.29, "PBE0": 0.66}, "below_conduction_band_in_HSE06_eV": 6.17}]}, "v_O": {"stable_charges_in_HSE06": [2, 0, -1, -2], "charge_transition_levels": [{"transition": "(+2/0)", "above_valence_band_eV": {"HSE06": 3.37, "PBE0": 3.76, "r2SCAN": 2.46, "r2SCAN_in_the_large_cell": 2.46}, "below_conduction_band_in_HSE06_eV": 3.08}, {"transition": "(0/-1)", "above_valence_band_eV": {"HSE06": 5.88, "PBE0": 6.28, "r2SCAN": 5.04, "r2SCAN_in_the_large_cell": 5.05}, "below_conduction_band_in_HSE06_eV": 0.57}, {"transition": "(-1/-2)", "above_valence_band_eV": {"HSE06": 5.96, "PBE0": 6.36, "r2SCAN": 5.09, "r2SCAN_in_the_large_cell": 5.09}, "below_conduction_band_in_HSE06_eV": 0.49}], "levels_of_metastable_charges_between": [{"transition": "(+2/+1)", "above_valence_band_eV": {"HSE06": 3.71, "PBE0": 4.09, "r2SCAN": 2.68, "r2SCAN_in_the_large_cell": 2.69}, "below_conduction_band_in_HSE06_eV": 2.74}, {"transition": "(+1/0)", "above_valence_band_eV": {"HSE06": 3.03, "PBE0": 3.42, "r2SCAN": 2.23, "r2SCAN_in_the_large_cell": 2.23}, "below_conduction_band_in_HSE06_eV": 3.42}]}}, "states": [{"method": "HSE06", "charge": 2, "stable_for_fermi_levels_eV": null, "net_spin_μB": 1, "structure": "One Y lies on an 8-fold site of Zr, with 7 O at 2.14 to 2.37 Å. A 3-fold site of O is empty, 2.25 Å from the Y. Of the host's other atoms, these have drawn together: O–Si from 3.31 to 1.74 Å. Of the host's other atoms, these have drawn apart: O–Zr from 2.28 to 3.18 Å. Its largest moments, in μB, are 0.75 on O.", "energy_eV": {"HSE06": 901.697}, "of_which_Kumagai_Oba_correction_eV": 0.33}, {"method": "HSE06", "charge": 1, "stable_for_fermi_levels_eV": [0.0, 3.67], "net_spin_μB": 0, "structure": "One Y lies on an 8-fold site of Zr, with 7 O at 2.14 to 2.38 Å. A 3-fold site of O is empty, 2.25 Å from the Y. Of the host's other atoms, these have drawn together: Si–O from 3.31 to 1.74 Å. Of the host's other atoms, these have drawn apart: O–Zr from 2.28 to 3.18 Å.", "energy_eV": {"HSE06": 901.538}, "of_which_Kumagai_Oba_correction_eV": 0.05, "nearest_atoms": ["Y 0.00 -1.11 -0.20", "O 0.01 -3.22 0.17", "O 2.18 -0.97 -0.61", "O -2.18 -0.93 -0.61", "O -0.02 -2.24 -2.22", "O 1.25 -0.96 1.77", "O -1.25 -0.96 1.78", "O -0.01 0.31 -2.12", "Zr 0.00 2.41 -1.85", "O 0.00 3.56 0.28", "Si 0.00 3.04 1.79", "O 1.24 2.18 2.33", "O -1.24 2.18 2.33", "O 2.01 2.27 -1.25", "O -2.01 2.28 -1.25", "O 0.00 4.15 3.13"], "next_state_found": {"method": "HSE06", "higher_by_eV": {"HSE06": 0.04}, "net_spin_μB": 0, "structure": "One Y lies on an 8-fold site of Zr, with 7 O at 2.18 to 2.43 Å. A 3-fold site of O is empty, 2.36 Å from the Y. Of the host's other atoms, these have drawn together: O–Si from 3.31 to 1.74 Å. Of the host's other atoms, these have drawn apart: O–Zr from 2.28 to 3.13 Å."}}, {"method": "HSE06", "charge": 0, "stable_for_fermi_levels_eV": null, "net_spin_μB": 1, "structure": "One Y lies on an 8-fold site of Zr, with 7 O at 2.17 to 2.37 Å. A 3-fold site of O is empty, 2.19 Å from the Y. Its largest moments, in μB, are 0.54 on Si.", "energy_eV": {"HSE06": 905.493}, "of_which_Kumagai_Oba_correction_eV": 0}, {"method": "HSE06", "charge": -1, "stable_for_fermi_levels_eV": [3.67, 6.45], "net_spin_μB": 0, "structure": "One Y lies on an 8-fold site of Zr, with 7 O at 2.24 to 2.39 Å. A 3-fold site of O is empty, 2.09 Å from the Y.", "energy_eV": {"HSE06": 908.879}, "of_which_Kumagai_Oba_correction_eV": 0.163, "nearest_atoms": ["Y 0.00 -1.03 -0.20", "Si 0.00 2.08 1.16", "O 2.20 -1.05 -0.62", "O -2.19 -1.05 -0.62", "O 0.00 -3.24 0.17", "Zr 0.00 2.29 -1.74", "O 0.00 0.22 -2.17", "O -1.26 -1.05 1.78", "O 1.26 -1.05 1.79", "O 0.00 -2.30 -2.22", "O 0.00 3.44 0.18", "O -1.21 2.22 2.32", "O 1.21 2.23 2.33", "O 2.09 2.22 -1.30", "O -2.09 2.22 -1.30"]}], "search": {"charges_tried": [-5, -4, -3, -2, -1, 0, 1, 2], "r2SCAN_relaxations_in_the_small_cell": 423, "r2SCAN_relaxations_in_the_main_cell": 39, "HSE06_relaxations": 21}, "host_crystal": {"lattice": "relaxed in r²SCAN", "primitive_cell_Å": ["3.3118 3.3118 2.9941", "-3.3118 -3.3118 2.9941", "3.3118 -3.3118 -2.9941"], "atoms_Å": ["Zr 0.0000 -1.6559 0.7485", "Zr 3.3118 -1.6559 2.2456", "Si 3.3118 -1.6559 -0.7485", "Si 0.0000 -1.6559 3.7426", "O 3.3118 -2.8747 -1.8211", "O 0.0000 -0.4371 4.8152", "O 1.2188 -1.6559 2.6700", "O 2.0930 -1.6559 0.3241", "O 0.0000 -3.7489 1.1729", "O 3.3118 0.4371 1.8211", "O -1.2188 -1.6559 2.6700", "O 4.5306 -1.6559 0.3241"], "static_permittivity_in_r2SCAN_xx_yy_zz": [12.6, 12.6, 11.9], "supercells": {"small": {"atoms": 96, "nearest_image_Å": 11.1}, "main": {"atoms": 180, "nearest_image_Å": 13.8, "matrix": [[-3, -2, -2], [2, 0, -1], [0, -1, 2]], "k_point": [0.23, -0.23, -0.25]}, "large": {"atoms": 360, "nearest_image_Å": 16}}}, "notes_on_the_results": {"notes_with_values_in_HSE06_unless_they_name_another_method": ["v_O(-2) has another spin within 0.1 eV, so its spin is undecided.", "As the cell gives it, v_O would also take the charge -3 within 0.3 eV of the conduction band. That isn't counted, as those electrons may be the host's own, and so may those of any level as near to that band.", "In HSE06 the host traps an electron by itself, 0.09 eV from the band's edge, so a further one that a defect holds no more than 0.05 eV deeper isn't counted."]}, "run_times": ["search of many r²SCAN relaxations, four at a time, in the small cell, 12 runs (95 to 96 atoms): 653 to 2,533 s each on 16 vCPUs (AMD EPYC).", "r²SCAN relaxation, in the main cell, 45 runs: 53 to 369 s each on 8 vCPUs (AMD EPYC).", "HSE06 band edges, in the primitive cell (12 atoms): 13 s on 32 vCPUs (AMD EPYC).", "r²SCAN band edges, in the primitive cell, 2 runs (12 atoms): 6 to 14 s each on 32 vCPUs (AMD EPYC).", "HSE06 relaxation, in the main cell, 22 runs: 6 to 36 s each on one H100.", "r²SCAN relaxation, in the large cell, 5 runs: 5 to 15 s each on one H100.", "PBE0 relaxation, in the main cell, 6 runs: 6 to 16 s each on one H100.", "PBE0 band edges, in the primitive cell (12 atoms): 22 s on 32 vCPUs (AMD EPYC)."]}